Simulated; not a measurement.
{"formula": "YCu2Au4Al", "space_group": "R-3m", "property": "Mössbauer parameters", "of": {"nucleus": "197Au"}, "method": {"name": "r²SCAN", "program": "dft", "known_error": "Those of linear gold(I) were 11 to 38% too small, and those of square-planar gold(III) up to 1.9 mm/s off, most of all where the measured one is near zero."}, "notes": ["Spin–orbit coupling is left out, which can move the gradients at and beside Au. In our tests it moved some heavy elements' by next to nothing, and Bi's in Bi₂Se₃ by over half.", "The line was fitted to shifts from −1.47 to +2.45 mm/s, so one outside that range may be further off."], "caution": "Some of these results are doubtful; see the notes after them.", "structure": {"cell": {"a": 4.392, "c": 25.011}, "sites": [["Y", "3a", 0, 0, 0], ["Cu", "6c", 0, 0, 0.242], ["Au", "6c", 0, 0, 0.1306], ["Au", "6c", 0, 0, 0.3964], ["Al", "3b", 0, 0, 0.5]], "relaxed_in": "r²SCAN", "starting_structure": "a calculated one from the Alexandria database"}, "values": {"sites": {"Au1": {"isomer_shift_mm_per_s": null, "quadrupole_splitting_mm_per_s": 0.44, "Vzz_1e21_V_per_m2": 4.12, "asymmetry": 0, "Vzz_axis": "along c (towards a neighbouring Cu)"}, "Au2": {"isomer_shift_mm_per_s": null, "quadrupole_splitting_mm_per_s": 0.99, "Vzz_1e21_V_per_m2": 9.36, "asymmetry": 0, "Vzz_axis": "along c (towards a neighbouring Al)"}}}, "ground_state": {"method": "r²SCAN", "program": "dft", "energy_above_hull_meV_per_atom": 104, "magnetic_order": "none"}, "notes_on_the_results": {"notes": ["The parameters are for atoms at rest. Velocities are for the γ ray of 77.3 keV. The splitting has the sign of eQVzz, for the ground level's tabulated quadrupole moment Q of +547 mb (Stone, IAEA, INDC(NDS)-0833, 2021). A site's number counts its element's sites in the structure's order.", "At Au1 the isomer shift comes out as +2.55 mm/s.", "At Au1, a coarser mesh of k-points changes the quadrupole splitting by 0.07 mm/s.", "At Au2 the isomer shift comes out as +5.84 mm/s.", "At Au2, a coarser mesh of k-points changes the quadrupole splitting by 0.06 mm/s.", "By Löwdin's projections in the DFT code, Au1's d orbitals hold 9.68 electrons, and dxy + dx²−y² − (dxz + dyz)/2 − dz² is −0.03, with z along the axis of Vzz; Au2's d orbitals hold 9.64 electrons, and dxy + dx²−y² − (dxz + dyz)/2 − dz² is +0.03, with z along the axis of Vzz. These counts move charge from anions to cations, so they compare only between sites with like neighbours, and to about 0.03 electron. A positive imbalance makes Vzz more positive, but uneven p orbitals, which aren't counted, often outweigh it.", "The isomer shift is against a source in Pt, from the density at the nucleus by a straight line that is fitted to the measured shifts of 12 sites. It misses those by nearly a fifth of their range, so the shift isn't given as a value."]}, "run_times": {"this_property": ["r²SCAN single point with electric field gradients (8 atoms, 3,200 k-points): 64 s on 4 vCPUs (Intel Xeon).", "r²SCAN single point with electric field gradients on a coarser k-mesh as a check (8 atoms, 1,350 k-points): 63 s on 4 vCPUs (Intel Xeon).", "r²SCAN single point (8 atoms, 722 k-points): 32 s on 4 vCPUs (Intel Xeon).", "Together these used 11 vCPU-minutes."]}}